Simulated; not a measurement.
{"formula": "ZnGeAs2", "space_group": "I-42d", "property": "relaxed structure and ground state", "method": {"name": "optB88-vdW", "program": "VASP 6.6.1", "in_general": "The crystal is relaxed with density functional theory in VASP, a plane-wave PAW code, using optB88-vdW, a nonlocal van der Waals functional, with spin. DFT starts from a learned potential's guess (PET-MAD or PET-OMat) where that lies near the starting structure, and from the starting structure too where the guess goes far. A few collinear magnetic orders are tried wherever a moment survives, and the relaxation keeps the starting symmetry unless such an order lowers it. All this is at 0 K, for perfectly ordered crystals, without zero-point energy, spin–orbit coupling or a Hubbard U. VASP gives the energies, forces and stresses, and our own optimiser moves the atoms and the cell, with the stress corrected for the finite cutoff."}, "values": {"volume_Å3_per_atom": 23.33, "density_g_per_cm3": 5.12, "formation_energy_eV_per_atom": -0.166, "band_gap_eV": 0.0, "magnetic_order": "none"}, "structure": {"cell": {"a": 5.737, "c": 11.343}, "sites": [["Zn", "4a", 0, 0, 0], ["Ge", "4b", 0, 0, 0.5], ["As", "8d", 0.2494, 0.25, 0.125]], "relaxed_in": "optB88-vdW", "starting_structure": "a measured one from the Crystallography Open Database", "before_relaxation": {"space_group": "I-42d", "cell": {"a": 5.67, "c": 11.15}, "sites": [["Zn", "4a", 0, 0, 0], ["Ge", "4b", 0, 0, 0.5], ["As", "8d", 0.264, 0.25, 0.125]]}}, "measured": ["Measured at an unlisted temperature: a = 5.670 Å and c = 11.150 Å (Pfister, Acta Crystallographica 11, 221, 1958; COD 2310650). The relaxed volume is 4.2% larger. In the measured cell, the relaxed fractional coordinates put every atom within 0.09 Å of its measured place."], "notes_on_the_results": {"notes": ["Relaxed ZnGeAs₂: space group I-42d, 8 atoms in the primitive cell, 23.33 Å³ per atom, 5.12 g/cm³", "Neighbours: Zn has 4 As at 2.47 Å [ZnAs₄ tetrahedron]. Ge has 4 As at 2.48 Å [GeAs₄ tetrahedron]. As has 2 Zn at 2.47 Å and 2 Ge at 2.48 Å.", "Formation energy: −0.166 eV per atom, from hcp Zn (space group P6_3/mmc), Ge (space group Fd-3m) and grey As (space group R-3m).", "Magnetism: no moments survive from a start with parallel spins.", "Band gap (optB88-vdW): none, or under 0.05 eV, as the valence and conduction bands touch or nearly do. They are at most 0.01 eV apart, and the search goes no further. The density of states at the Fermi level, averaged over about 0.1 eV, is under 0.02 per eV per atom."]}, "run_times": {"this_calculation": ["VASP, optB88-vdW single point, 2 runs (8 atoms): 49 s (32 k-points, spin-polarised, light settings) and 80 s (245 k-points) on 16 vCPUs (AMD EPYC).", "The learned potential PET-OMat, finite-difference Hessian to precondition DFT's relaxation (8 atoms): 11 s on 4 vCPUs (AMD EPYC).", "VASP, optB88-vdW relaxation (8 atoms, 147 k-points, 3 steps): 2.1 min on 16 vCPUs (AMD EPYC).", "VASP, optB88-vdW single point with band energies (8 atoms, 245 k-points, bands at 315 k-points): 4.5 min on 16 vCPUs (AMD EPYC).", "Together these used 2.4 vCPU-hours."]}}